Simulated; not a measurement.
{"formula": "Cs3Al2P3", "space_group": "P2_1/m", "property": "band gap under pressure", "method": {"name": "r²SCAN+rVV10, from cells of slightly less and more volume with the shape and atoms relaxed, at 0 K", "program": "dft", "known_error": "In our tests of r²SCAN on nine mostly stiff crystals without moments, the gap's dE/d ln V was on average 1.0 eV from the measured one and its dE/dP 7 meV per GPa, though a soft crystal's error per GPa can be many times that."}, "notes": ["The remaining notes are on the crystal's structure and ground state.", "The gap in r²SCAN+rVV10 is typically 20 to 30% too narrow, by our tests."], "structure": {"cell": {"a": 7.932, "b": 5.881, "c": 10.639, "beta": 109.47}, "sites": [["Cs", "2e", 0.0264, 0.25, 0.1463], ["Cs", "2e", 0.3486, 0.25, 0.9395], ["Cs", "2e", 0.9629, 0.25, 0.5954], ["Al", "4f", 0.4903, 0.5, 0.3512], ["P", "2e", 0.3338, 0.25, 0.4652], ["P", "2e", 0.6645, 0.25, 0.2726], ["P", "2e", 0.7025, 0.25, 0.8072]], "relaxed_in": "r²SCAN+rVV10", "starting_structure": "a guess, made by putting other elements into another crystal's structure, and relaxing or resizing it with learned potentials"}, "values": {"gap_slope_with_pressure_meV_per_GPa": -60.8, "gap_slope_with_log_volume_eV": 1.68, "least_direct_gap_slope_with_log_volume_eV": 1.68, "hydrostatic_bulk_modulus_GPa": 27.6}, "ground_state": {"method": "r²SCAN+rVV10", "program": "dft", "energy_above_hull_meV_per_atom": 0, "band_gap_eV": 1.52, "magnetic_order": "none"}, "notes_on_the_results": {"notes": ["With 2% less and more volume (steps of 0.02 in ln V), and the shape and atoms relaxed, the pressure changes by +0.59 and −0.51 GPa, which is a bulk modulus of 27.6 GPa. Each 1% of volume changes a by 0.33%, b by 0.34% and c by 0.33%, and the angles too.", "The r²SCAN+rVV10 gap changes by −32 meV when squeezed and by +35 meV when stretched, so dE/d ln V is 1.68 eV and dE/dP is −60.8 meV per GPa.", "The gap stays direct, so the least direct gap has nearly the same slope."]}, "run_times": {"this_property": ["r²SCAN+rVV10 relaxation in a fixed cell, 7 runs (16 atoms, 96 k-points): from 13 s to 39 s (both of those: 4 steps) on 16 vCPUs, summing to 2.8 min.", "r²SCAN+rVV10 single point with band energies, 3 runs (16 atoms, 24 k-points): from 6 s (bands at 54 k-points) to 12 s (bands at 41 k-points) on 16 vCPUs, summing to 28 s.", "Together these used 52 vCPU-minutes."]}}